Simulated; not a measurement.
{"formula": "Li4UO5", "space_group": "I4/m", "property": "point defect", "of": {"defect": "Ce on Li's site"}, "method": {"name": "r²SCAN supercell at one k-point, searched from several starting structures in PBEsol, corrected for its size, and set against HSE06's band edges", "program": "VASP 6.6.1, with our DFT code for the band edges and the permittivity, our DFT code for the search for higher spins, and pydefect 0.10.1 for the correction", "known_error": "Levels of a 4f shell weren't checked against measurement, but in r²SCAN Eu's lay 1.1 and 2.9 eV nearer the valence band, in two crystals, than an empirical model of spectra puts them; formation energies were 0.5 eV off for Schottky and Frenkel pairs, nearly all in halides, and a like calculation of neutral oxygen vacancies was 0.8 eV off."}, "notes": ["Charges from +3 to +1 were calculated, in a supercell of 80 atoms whose images lie 9.5 Å apart. There, at one mean-value k-point, away from Γ, VASP relaxed ten defect structures with PBEsol, and then, with r²SCAN, the best at each charge that the defect held. A relaxation stops, often at its first step in the second functional, once it is predicted to gain under 4 meV more in the first or 8 meV in the second, and that gain is counted. One that runs out of steps may have up to 50 meV left. The size correction (after Kumagai and Oba) uses a static permittivity of 13 to 22 by axis.", "The remaining notes are on the crystal's structure and ground state.", "Where empty 5f levels set the gap, that in r²SCAN can be far narrower than a hybrid functional's, and we haven't tested it against measurement.", "With spin–orbit coupling a gap in r²SCAN is usually too narrow, so it needn't be nearer the real one than the gap without."], "caution": "Some of these results are doubtful; see the notes after them.", "structure": {"cell": {"a": 6.689, "c": 4.44}, "sites": [["Li", "8h", 0.1854, 0.4191, 0], ["U", "2a", 0, 0, 0], ["O", "2b", 0, 0, 0.5], ["O", "8h", 0.0868, 0.7112, 0]], "relaxed_in": "r²SCAN", "starting_structure": "a calculated one from the Materials Project"}, "values": {"host_band_gap_eV": 4.03, "stable_charges": [3, 2, 1, 0], "further_charges_may_be_stable": true, "transition_levels": [{"charges": "+3/+2", "above_valence_band_eV": 2.0, "below_conduction_band_eV": 2.04}, {"charges": "+2/+1", "above_valence_band_eV": 2.54, "below_conduction_band_eV": 1.5}, {"charges": "+1/0", "above_valence_band_eV": null, "below_conduction_band_eV": null}], "formation_energy_with_fermi_level_at_valence_band_top_eV": {"+3": -4.59, "+2": -2.59, "+1": -0.06, "0": null}, "formation_energy_with_fermi_level_in_mid_gap_eV": 1.44, "growth_for_these_energies": {"favours_the_defect": "most", "chemical_potentials_from_elements_at_0_K_eV": {"Ce": -5.31, "Li": -1.67}, "in_equilibrium_with": ["solid Li₆UO₆ from the Materials Project", "solid CeO₂ from the Materials Project", "solid Li₃UO₄ from the Materials Project"]}, "unpaired_electrons": {"+3": 0, "+2": 1, "+1": 2}, "capture_of_a_carrier": {"charge_before": 3, "captures": "electron", "zero_phonon_line_eV": 2.04, "relaxation_energy_eV": null, "mean_phonon_energy_meV": null, "huang_rhys_factor": null, "classical_barrier_to_nonradiative_capture_eV": null, "emission_peak_if_radiative_eV": null, "emission_width_at_300_K_eV": null}}, "ground_state": {"method": "r²SCAN", "program": "our DFT code", "energy_above_hull_meV_per_atom": 0, "magnetic_order": "none"}, "notes_on_the_results": {"notes": ["Aligned by the mean electrostatic potential, HSE06's valence-band top lies 0.79 eV below r²SCAN's, and its conduction-band bottom 0.89 eV above r²SCAN's, whose gap is 2.36 eV with the supercell's settings. These values leave out spin–orbit coupling, which narrows the ground state's gap by 0.42 eV. Unless it is said below, a deep level stays put while those edges move, so its depth changes by that edge's shift.", "The level (+1/0) isn't given: a further electron may well be held like the one before it, but this method can't show how deeply. It isn't known whether the defect can turn negative.", "At a charge of +3, it has 6 O at 2.12 to 2.30 Å, where Li had 6 O at 2.02 to 2.33 Å. At a charge of +2, with one unpaired electron and 84% of the atoms' spin on one U and one Ce, it has 6 O at 2.17 to 2.32 Å, where Li had 6 O at 2.02 to 2.33 Å. At a charge of +1, with two unpaired electrons and 65% of the atoms' spin on two U and one Ce, it has 6 O at 2.16 to 2.31 Å, where Li had 6 O at 2.02 to 2.33 Å.", "Where a closed shell's last filled and first empty orbitals lay close in energy and were at least partly localised, our DFT code relaxed it in r²SCAN both without spin and as a triplet. For the charge of +1, where they lay 0.02 eV apart, the triplet was then relaxed in VASP too, and there it lies 0.53 eV lower than the closed shell, and so takes its place. No state with opposed spins and no net moment was sought.", "At a charge of +3 the defect can capture an electron from the conduction-band bottom, which frees 2.04 eV. The energy that the atoms then give to phonons is uncertain, since before they move the captured carrier may lie partly in a band, so it isn't given, and nor is what follows from it. Any error in HSE06's gap passes into these energies. Transitions within Ce's own d or f shells weren't calculated. The electron is taken from its band's edge, though by this method it first traps itself in this crystal, by 0.80 eV, which would lower the zero-phonon line by as much.", "Where Ce has a partly filled d or f shell, its levels are less sure, since r²SCAN misplaces such a shell. Spin–orbit coupling is left out, though it is strong in the f shell of Ce. Much of the conduction-band bottom lies on U, whose 5f levels r²SCAN misplaces, so the defect's levels are less sure than usual.", "These numbers aren't settled, and are only for information. With the Fermi level at the valence-band top, the formation energy came out at 3.83 eV or less at a charge of 0. A bound isn't a run's energy, but that of the next charge with a weakly bound carrier added.", "O₂ is taken as no richer than at 1000 K and 1 bar, and all else is at 0 K. With the Fermi level less than 1.53 eV above the valence-band top its energy is below zero, so it would form until it had pushed the Fermi level back.", "The size correction reaches 2.3 eV, so the energy at a charge of +3 is less sure. Each charge's spin was chosen at a k-point that splits degenerate levels, and in PBEsol unless another came close there or a triplet was run as above, so a higher one may be the true one. Only the nearest neighbours are listed, so longer bonds may be left out. HSE06 often makes so wide a gap too narrow, by a few tenths of an eV or, in the widest, by over 2 eV, so levels may lie further from one edge or both than is given, and one just inside the true gap may be missed. The edges' error also passes into the formation energies of charged states, and of those with a shallow or localised carrier.", "The remaining notes are on the crystal's structure and ground state.", "Learned potentials relaxed some other structures of this formula and put them higher, and DFT didn't calculate them, so one may still be lower."]}, "run_times": {"this_property": ["Our DFT code, r²SCAN single point (10 atoms, 96 k-points): 4 s on 4 vCPUs (AMD EPYC).", "Our DFT code, HSE06 single point with band energies (10 atoms, 5×5×5 k-mesh, bands at 5 k-points): 42 s on 16 vCPUs (AMD EPYC).", "Our DFT code, r²SCAN single point with band energies (10 atoms, 7×7×7 k-mesh, bands at 4 k-points): 9 s on 4 vCPUs (AMD EPYC).", "Our DFT code, r²SCAN DFPT Γ-point phonons, permittivity and Born charges with their ground state (10 atoms, 160 k-points, 640-point k-mesh for the field's response in a reduced basis, 1,024-point k-mesh for the sum of the electric susceptibility): 1.9 min on 16 vCPUs (AMD EPYC).", "pydefect, finite-size charge corrections, 17 runs: 2 to 3 s each on 4 vCPUs, summing to 38 s.", "Our DFT code, r²SCAN relaxation of a supercell's atoms, to compare its spins, 2 runs (80 atoms, 1 k-point): 47 s (1 step) and 10 min (spin-polarised, 4 steps) on 4 vCPUs (Intel Xeon).", "Its runs, timed or not, include those on the perfect crystal, and any on an element, but not those behind its hull of competing phases."]}}